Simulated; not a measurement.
{"formula": "CrO(PO4)", "space_group": "Cc", "property": "magnetic ground state among collinear orders", "method": {"name": "r²SCAN+U (U = 1 eV on Cr)", "program": "dft", "known_error": "On oxides and halides with a U in our tests, it told rightly whether a magnet has a net moment or is an antiferromagnet in 158 of 184, missed measured ordered moments by 0.3 μB on average, and gave an order to 10 of 11 that really have none. Its competing phases and elements may have used any of our builds. Put on one zero, their energies agreed within 0.13 meV per atom in nine of ten, but about one magnetic run in fifty ended in another state."}, "notes": ["The moments are spins alone, and a site's is that within a sphere whose radius is about 0.4 of its atom's shortest bond.", "A label such as O3 counts that element's sites, in the structure's order.", "In our tests on oxides, the gap in r²SCAN with a U missed measured ones by 0.5 eV on average, and was about as often too wide as too narrow."], "caution": "Some of these results are doubtful; see the notes after them.", "values": {"magnetic_order": "antiferromagnetic", "kind_of_order_is_decided_in_this_method": true, "net_moment_μB_per_formula_unit": 0.0, "site_moments_μB": {"Cr": [0.82, -0.82], "O3": [0.19, -0.19]}, "list_of_orders": [{"order": "the ground state's order (spins opposed in half of the Cr–Cr pairs at 4.82 Å, all at 4.94 Å and none at 5.61 Å)", "energy_meV_per_magnetic_atom": -3.9}, {"order": "spins opposed in half of the Cr–Cr pairs at 4.82 Å, half at 4.94 Å and half at 5.61 Å", "energy_meV_per_magnetic_atom": -3.6}, {"order": "spins opposed in half of the Cr–Cr pairs at 4.82 Å, all at 4.94 Å and half at 5.61 Å", "energy_meV_per_magnetic_atom": -3.4}, {"order": "spins opposed in half of the Cr–Cr pairs at 4.82 Å, all at 4.94 Å and all at 5.61 Å", "energy_meV_per_magnetic_atom": -2.9}, {"order": "spins opposed in all of the Cr–Cr pairs at 4.82 Å, none at 4.94 Å and all at 5.61 Å", "energy_meV_per_magnetic_atom": -0.1}, {"order": "parallel spins", "energy_meV_per_magnetic_atom": 0}]}, "structure": {"cell": {"a": 7.091, "b": 6.876, "c": 7.782, "beta": 100.24}, "sites": [["Cr", "4a", 0, 0.2066, 0], ["P", "4a", 0.2095, 0.4618, 0.7242], ["O", "4a", 0.0272, 0.4223, 0.148], ["O", "4a", 0.1652, 0.3326, 0.8704], ["O", "4a", 0.1303, 0.0486, 0.0946], ["O", "4a", 0.2712, 0.3365, 0.5807], ["O", "4a", 0.3745, 0.3941, 0.2878]], "relaxed_in": "r²SCAN+U (U = 1 eV on Cr)", "starting_structure": "a calculated one from the Materials Project"}, "ground_state": {"method": "r²SCAN+U", "program": "dft", "energy_above_hull_meV_per_atom": 42}, "notes_on_the_results": {"notes": ["By their coarse meshes of k-points, the list's energies can be several meV off.", "The crystal's relaxation moved far from the starting structure.", "Another structure of this formula, one from the Materials Project in space group P4/n, lies 15 meV per atom below the crystal.", "Spins are opposed in half of the Cr–Cr pairs at 4.82 Å and in all at 4.94 Å. The spins form alternating (100) layers, 3.5 Å apart.", "This is the lowest state found from 17 collinear starts. The list's distances and energies, per Cr, are from rougher runs with fewer k-points, on the structure relaxed from parallel spins. With the full k-points, and relaxed only where that promised a gain, this state lies 3.9 meV per Cr below parallel spins. Relaxing this order promised next to no gain, so its structure is the one to which the parallel start relaxed. The list leaves out further states, from −2.1 up.", "The electrons with a U may settle in several states, and this is the lowest that a search found in this cell."]}}